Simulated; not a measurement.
{"formula": "CuWO4", "space_group": "P-1", "property": "shifts of the vibrations at Γ with pressure", "method": {"name": "harmonic modes at Γ, from force constants by displacements in r²SCAN, in cells with 2% less and more volume, with the shape and atoms relaxed, in the same magnetic order", "program": "The DFT code, with our own scripts for the modes and their slopes", "known_error": "We haven't tested a magnet's slopes against measurement, but in 14 insulators without moments, half of 62 measured slopes, all under 10 cm⁻¹ per GPa, were met within 0.4."}, "notes": ["A Grüneisen parameter is −d ln ν/d ln V, and a slope is that times the frequency over the bulk modulus, both at zero pressure and 0 K.", "In our tests, two codes' Grüneisen parameters differed by up to 0.15 for lines above 170 cm⁻¹, and mostly by up to 0.4 for those from 90 to 150, and none under 90 was compared. For a line near 90 cm⁻¹ that pressure softens fast, they were −5.9 and −4.4.", "Polar modes are taken at their transverse frequencies.", "The cell's angles change too, so the axes' changes needn't add up to the volume's.", "The values leave out spin–orbit coupling.", "The remaining notes are on the crystal's structure and ground state.", "r²SCAN can choose the wrong magnetic order, or give one to a crystal that really has none."], "caution": "The crystal's structure or ground state is in some doubt; see the notes after the results.", "values": {"highest_mode_slope_cm-1_per_GPa": 1.6, "highest_mode_gruneisen_parameter": 0.15, "least_gruneisen_parameter_of_modes_from_50_cm-1": null, "modes": [{"frequency_cm-1": 95, "symmetry": "Ag", "allowed_in": "Raman", "gruneisen_parameter": 1.3, "slope_cm-1_per_GPa": 1.4, "kinetic_energy_and_motion": "W 50%, Cu 44%"}, {"frequency_cm-1": 112, "symmetry": "Au", "allowed_in": "infrared", "gruneisen_parameter": null, "slope_cm-1_per_GPa": null, "kinetic_energy_and_motion": "Cu 75%, W 15%"}, {"frequency_cm-1": 123, "symmetry": "Ag", "allowed_in": "Raman", "gruneisen_parameter": 0.9, "slope_cm-1_per_GPa": 1.3, "kinetic_energy_and_motion": "Cu 56%, W 40%"}, {"frequency_cm-1": 146, "symmetry": "Ag", "allowed_in": "Raman", "gruneisen_parameter": 0.8, "slope_cm-1_per_GPa": 1.3, "kinetic_energy_and_motion": "W 71%, Cu 18%"}, {"frequency_cm-1": 169, "symmetry": "Au", "allowed_in": "infrared", "gruneisen_parameter": 0.6, "slope_cm-1_per_GPa": 1.2, "kinetic_energy_and_motion": "O 41%, Cu 37%, W 22%"}, {"frequency_cm-1": 179, "symmetry": "Ag", "allowed_in": "Raman", "gruneisen_parameter": 0.88, "slope_cm-1_per_GPa": 1.8, "kinetic_energy_and_motion": "W 50%, O 36%"}, {"frequency_cm-1": 193, "symmetry": "Ag", "allowed_in": "Raman", "gruneisen_parameter": 0.71, "slope_cm-1_per_GPa": 1.6, "kinetic_energy_and_motion": "O 40%, Cu 37%, W 23%"}, {"frequency_cm-1": 226, "symmetry": "Au", "allowed_in": "infrared", "gruneisen_parameter": 0.17, "slope_cm-1_per_GPa": 0.4, "kinetic_energy_and_motion": "O 64%, Cu 27%"}, {"frequency_cm-1": 226, "symmetry": "Ag", "allowed_in": "Raman", "gruneisen_parameter": 0.82, "slope_cm-1_per_GPa": 2.1, "kinetic_energy_and_motion": "Cu 53%, O 42%"}, {"frequency_cm-1": 259, "symmetry": "Au", "allowed_in": "infrared", "gruneisen_parameter": 1.09, "slope_cm-1_per_GPa": 3.3, "kinetic_energy_and_motion": "O 59%, Cu 37%"}, {"frequency_cm-1": 279, "symmetry": "Au", "allowed_in": "infrared", "gruneisen_parameter": -0.54, "slope_cm-1_per_GPa": -1.7, "kinetic_energy_and_motion": "O 86%"}, {"frequency_cm-1": 285, "symmetry": "Ag", "allowed_in": "Raman", "gruneisen_parameter": 0.52, "slope_cm-1_per_GPa": 1.7, "kinetic_energy_and_motion": "O 85%"}, {"frequency_cm-1": 296, "symmetry": "Ag", "allowed_in": "Raman", "gruneisen_parameter": 0.69, "slope_cm-1_per_GPa": 2.4, "kinetic_energy_and_motion": "Cu 36%, O 35%, W 29%"}, {"frequency_cm-1": 299, "symmetry": "Au", "allowed_in": "infrared", "gruneisen_parameter": 0.27, "slope_cm-1_per_GPa": 0.9, "kinetic_energy_and_motion": "O 68%, Cu 20%"}, {"frequency_cm-1": 317, "symmetry": "Ag", "allowed_in": "Raman", "gruneisen_parameter": 0.72, "slope_cm-1_per_GPa": 2.6, "kinetic_energy_and_motion": "O 93%"}, {"frequency_cm-1": 337, "symmetry": "Au", "allowed_in": "infrared", "gruneisen_parameter": 0.54, "slope_cm-1_per_GPa": 2.1, "kinetic_energy_and_motion": "O 69%, Cu 27%"}, {"frequency_cm-1": 351, "symmetry": "Au", "allowed_in": "infrared", "gruneisen_parameter": 0.37, "slope_cm-1_per_GPa": 1.5, "kinetic_energy_and_motion": "O 84%"}, {"frequency_cm-1": 365, "symmetry": "Ag", "allowed_in": "Raman", "gruneisen_parameter": 0.96, "slope_cm-1_per_GPa": 4.1, "kinetic_energy_and_motion": "O 82%"}, {"frequency_cm-1": 399, "symmetry": "Ag", "allowed_in": "Raman", "gruneisen_parameter": 0.29, "slope_cm-1_per_GPa": 1.3, "kinetic_energy_and_motion": "O 95%"}, {"frequency_cm-1": 410, "symmetry": "Ag", "allowed_in": "Raman", "gruneisen_parameter": 0.07, "slope_cm-1_per_GPa": 0.3, "kinetic_energy_and_motion": "O 91%"}, {"frequency_cm-1": 410, "symmetry": "Au", "allowed_in": "infrared", "gruneisen_parameter": 0.83, "slope_cm-1_per_GPa": 3.9, "kinetic_energy_and_motion": "O 94%"}, {"frequency_cm-1": 462, "symmetry": "Au", "allowed_in": "infrared", "gruneisen_parameter": 0.58, "slope_cm-1_per_GPa": 3.1, "kinetic_energy_and_motion": "O 90%"}, {"frequency_cm-1": 477, "symmetry": "Ag", "allowed_in": "Raman", "gruneisen_parameter": 0.59, "slope_cm-1_per_GPa": 3.2, "kinetic_energy_and_motion": "O 99%"}, {"frequency_cm-1": 525, "symmetry": "Au", "allowed_in": "infrared", "gruneisen_parameter": 0.64, "slope_cm-1_per_GPa": 3.9, "kinetic_energy_and_motion": "O 96%; stretches W–O"}, {"frequency_cm-1": 539, "symmetry": "Au", "allowed_in": "infrared", "gruneisen_parameter": 0.24, "slope_cm-1_per_GPa": 1.5, "kinetic_energy_and_motion": "O 95%; stretches W–O"}, {"frequency_cm-1": 547, "symmetry": "Ag", "allowed_in": "Raman", "gruneisen_parameter": 0.32, "slope_cm-1_per_GPa": 2.0, "kinetic_energy_and_motion": "O 100%; stretches W–O"}, {"frequency_cm-1": 667, "symmetry": "Ag", "allowed_in": "Raman", "gruneisen_parameter": 0.42, "slope_cm-1_per_GPa": 3.2, "kinetic_energy_and_motion": "O 97%; stretches W–O"}, {"frequency_cm-1": 667, "symmetry": "Au", "allowed_in": "infrared", "gruneisen_parameter": 0.32, "slope_cm-1_per_GPa": 2.5, "kinetic_energy_and_motion": "O 93%; stretches W–O"}, {"frequency_cm-1": 733, "symmetry": "Ag", "allowed_in": "Raman", "gruneisen_parameter": 0.39, "slope_cm-1_per_GPa": 3.3, "kinetic_energy_and_motion": "O 96%; stretches W–O"}, {"frequency_cm-1": 753, "symmetry": "Au", "allowed_in": "infrared", "gruneisen_parameter": -0.12, "slope_cm-1_per_GPa": -1.0, "kinetic_energy_and_motion": "O 94%; stretches W–O"}, {"frequency_cm-1": 786, "symmetry": "Ag", "allowed_in": "Raman", "gruneisen_parameter": -0.25, "slope_cm-1_per_GPa": -2.3, "kinetic_energy_and_motion": "O 93%; stretches W–O"}, {"frequency_cm-1": 887, "symmetry": "Au", "allowed_in": "infrared", "gruneisen_parameter": -0.05, "slope_cm-1_per_GPa": -0.5, "kinetic_energy_and_motion": "O 98%; stretches W–O"}, {"frequency_cm-1": 895, "symmetry": "Ag", "allowed_in": "Raman", "gruneisen_parameter": 0.15, "slope_cm-1_per_GPa": 1.6, "kinetic_energy_and_motion": "O 96%; stretches W–O"}], "bulk_modulus_GPa": 87, "percent_change_of_axes_for_1_percent_of_volume": {"a": 0.53, "b": 0.16, "c": 0.46}}, "measured": ["Measured: bulk modulus 139 GPa (triclinic cuproscheelite, high-pressure powder x-ray diffraction)."], "structure": {"cell": {"a": 4.72, "b": 4.874, "c": 5.874, "alpha": 87.78, "beta": 82.03, "gamma": 86.96}, "sites": [["Cu", "2i", 0.0065, 0.2476, 0.3447], ["W", "2i", 0.4779, 0.2551, 0.8279], ["O", "2i", 0.2348, 0.9036, 0.3806], ["O", "2i", 0.2491, 0.4297, 0.649], ["O", "2i", 0.2832, 0.9485, 0.911], ["O", "2i", 0.2858, 0.4289, 0.1206]], "relaxed_in": "r²SCAN", "starting_structure": "a measured one from the Crystallography Open Database"}, "ground_state": {"method": "r²SCAN", "program": "dft", "energy_above_hull_meV_per_atom": 4, "magnetic_order": "antiferromagnetic"}, "notes_on_the_results": {"notes": ["The line at 112 cm⁻¹ moves too unevenly on the two sides to have a single slope. Squeezing and stretching give Grüneisen parameters of 4.93 and 2.26. Any other figure for such a line is the mean of the two sides', and counts as no value.", "A separate calculation of its harmonic spectrum, by frozen waves, found no imaginary mode at its own wavevectors.", "The remaining notes are on the crystal's structure and ground state.", "Without a U, the gap in r²SCAN of a compound with moments on an open d shell can be several times too narrow."]}, "run_times": {"this_property": ["r²SCAN relaxation in a fixed cell, 11 runs (24 atoms, 150 k-points, spin-polarised): from 28 s (1 step) to 74 s (5 steps) on 16 vCPUs (AMD EPYC), summing to 9.9 min.", "r²SCAN finite-difference Γ-point phonons with their ground state, 3 runs (24 atoms, 96 k-points, spin-polarised): 54 to 66 min each on 16 vCPUs (AMD EPYC), summing to 2.9 h.", "Together these used 50 vCPU-hours."]}}